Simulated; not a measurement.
{"formula": "YAg6In6", "space_group": "Immm", "property": "Bader charges", "method": {"name": "r²SCAN, with Bader's analysis of the density", "program": "our DFT code", "known_error": "In our tests on over 100 crystals, our DFT code's and VASP's mean charges of an element differed by 0.01 e in the median, and by about 0.3 e at most, in perchlorates, where our DFT code's match a calculation with all the electrons."}, "notes": ["Sites are numbered by element in the order of the structure's list, and are given only where an element's atoms differ by 0.05 e or more.", "A Bader charge is not an oxidation state: in a salt it's usually smaller, and in an alloy it also counts how the atoms share the space.", "Our own script averages the atoms' charges, and gives any maximum of the density on a bond between two like atoms of a non-metal or metalloid to those atoms.", "Electrons between the atoms, as in an electride, count as an atom's unless the density has a maximum there."], "structure": {"cell": {"a": 5.782, "b": 9.569, "c": 9.771}, "sites": [["Y", "2a", 0, 0, 0], ["Ag", "4h", 0, 0.2618, 0.5], ["Ag", "8k", 0.25, 0.25, 0.25], ["In", "4g", 0, 0.3458, 0], ["In", "4i", 0, 0, 0.3416], ["In", "4j", 0.5, 0, 0.1787]], "relaxed_in": "r²SCAN", "starting_structure": "a calculated one from the Alexandria database"}, "values": {"mean_charges_e": {"Y": 1.58, "Ag": -0.34, "In": 0.08}, "charges_of_unlike_sites_e": {"In1": 0.02, "In2": 0.16, "In3": 0.04}, "mean_basin_volumes_Å3": {"Y": 18.6, "Ag": 19.5, "In": 22.5}}, "ground_state": {"method": "r²SCAN", "program": "our DFT code", "energy_above_hull_meV_per_atom": 1, "magnetic_order": "none"}, "run_times": {"this_property": ["Our DFT code, r²SCAN single point with Bader charges (13 atoms, 360 k-points): 18 s on 16 vCPUs (AMD EPYC)."]}}